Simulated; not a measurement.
{"formula": "Pd6AgZn", "space_group": "C2/m", "property": "Bader charges", "method": {"name": "r²SCAN, with Bader's analysis of the density", "program": "our DFT code", "known_error": "In our tests on over 100 crystals, our DFT code's and VASP's mean charges of an element differed by 0.01 e in the median, and by about 0.3 e at most, in perchlorates, where our DFT code's match a calculation with all the electrons."}, "notes": ["A Bader charge is not an oxidation state: in a salt it's usually smaller, and in an alloy it also counts how the atoms share the space.", "Our own script averages the atoms' charges, and gives any maximum of the density on a bond between two like atoms of a non-metal or metalloid to those atoms.", "Electrons between the atoms, as in an electride, count as an atom's unless the density has a maximum there."], "structure": {"cell": {"a": 8.88, "b": 3.882, "c": 7.727, "beta": 115.77}, "sites": [["Pd", "4i", 0.248, 0, 0.8694], ["Pd", "4i", 0.249, 0, 0.3782], ["Pd", "4i", 0.4985, 0, 0.2596], ["Ag", "2a", 0, 0, 0], ["Zn", "2c", 0, 0, 0.5]], "relaxed_in": "r²SCAN", "starting_structure": "a calculated one from the Alexandria database"}, "values": {"mean_charges_e": {"Pd": -0.12, "Ag": 0.14, "Zn": 0.58}, "mean_basin_volumes_Å3": {"Pd": 15.6, "Ag": 14.9, "Zn": 11.2}}, "ground_state": {"method": "r²SCAN", "program": "our DFT code", "energy_above_hull_meV_per_atom": 13, "magnetic_order": "none"}, "run_times": {"this_property": ["Our DFT code, r²SCAN single point with Bader charges (8 atoms, 810 k-points): 18 s on 16 vCPUs (AMD EPYC)."]}}